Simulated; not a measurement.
{"material": "HfO2 with Si on 6.25% of the cation sites and Ce on 6.25% of the cation sites, stress-free", "series": ["Fluorite oxides with 2 Si on cation sites and 2 Ce on cation sites, in a cell of 32 formula units, stress-free: the host changes", "HfO2 with n Si on cation sites and n Ce on cation sites, in a cell of 32 formula units, stress-free: the number n changes", "HfO2 with 2 Si on cation sites and 2 X on cation sites, in a cell of 32 formula units, stress-free: the element X changes"], "method": "Plane-wave PAW DFT in our DFT code, with static nuclei, in a neutral periodic cell of 32 formula units, Hf28Si2Ce2O64. Structures were searched with the learned potential PET-MAD, which also proposed the steps, and relaxed on r²SCAN+rVV10's forces at the k-point (¼, ¼, ¼). Values in r²SCAN, PBEsol and LDA are each relaxed again in that functional, on its own lattice, and HSE06's are single points on the r²SCAN+rVV10 structures. Energies, gaps and charges are taken on four k-points that include Γ, after a search for lower electronic states, which also tries spin in the main method, and in the others if the gap is narrow. A gap is between the last filled and the first empty level there, a defect's included. The smooth cutoff is centred at 570 eV, or 510 eV in HSE06. The cell's edges are free and its angles held, but for the monoclinic phase's own. The polar phase's long axis is a, its polar and spacer layers alternate along b, and its polar axis is c. Space groups are those of the pure oxides. Each phase was tested for a plateau by relaxing its atoms further, towards 0.001 eV/Å, and then its cell if they moved, and any fall of over 0.5 meV per formula unit was kept. The cations are in one fixed quasi-random arrangement. Coordinations are Hoppe's effective ones, with their weighted bond lengths. The search for the tetragonal phase leans against forms in which Hf and Zr lose their eighth bond, and of two searches for a sevenfold phase, one that keeps it whole is preferred to one that half collapses. Two cells' levels are lined up by the mean electrostatic potential at their O atoms. There is no vibrational, surface or interface energy.", "known_errors": ["The checks against measurements give mean differences, for r²SCAN+rVV10 unless another method is named. Our marks were set beforehand. A value's is in brackets, and changes between compositions or stresses have to be within 50% of their size, with 80% going the right way.", "The polar phase's lattice constants, against measured ones of HfO2 with Ce, Y or Zr and of ZrO2: 0.6% off on 16 values (mark 1%). This met our marks.", "The HSE06 gap, against a film of Hf0.5Zr0.5O2: 6% too high on 1 value (mark 10%). This met our marks.", "The tetragonal phase's energy over the monoclinic's at 0 K, against the heats of that change in hot HfO2 and ZrO2: 28% too high on 2 values (mark 30%); the change is 98% off. This missed our marks.", "Whether the dopants with which one lab found a high remanent polarisation (Y, La, Sr, Ba, Nd, Sm and Er) favour polar over monoclinic HfO2, at 6.25%, more than those with a low one (Al, Ga, In, Mg, Co and Ni): 42 of 42 pairs go the right way. This met our marks. The order within either group wasn't tested.", "Which way HfO2's phases move with more Y, Sr, Ba, Mg or Ce, against experiment: 5 of 6 go the right way. This met our marks. The wrong one is Mg's.", "Other dopants weren't checked, nor the effects of vacancies or strain.", "VASP's r²SCAN+rVV10 differs by 6% on 23 energies (of 36 meV per formula unit on average).", "In undoped crystals, on 33 energies (of 47 meV per formula unit on average), the differences from the RPA are 6% for r²SCAN+rVV10, 33% for r²SCAN, 13% for PBEsol, 35% for LDA and 50% for HSE06.", "A doped cell's stress-free phases are searched twice, the second time harder. So a lower form may remain.", "Another quasi-random arrangement of the dopants changed 84 energies between phases by 24% on average, and 28 meV per formula unit at most."], "doubts": ["Some of these results are doubtful; see the notes after them."], "energy_over_the_polar_phase_meV_per_formula_unit": {"monoclinic (P2₁/c)": {"r²SCAN+rVV10": -35.5, "PBEsol": -49.6, "LDA": -38.0, "HSE06": -61.3, "methods_agree_on_the_sign": "yes among these, but the polar phase isn't kept in r²SCAN"}, "antipolar orthorhombic (Pbca)": {"r²SCAN+rVV10": 13.0, "PBEsol": 13.8, "LDA": 9.4, "HSE06": 24.0, "methods_agree_on_the_sign": "yes among these, but the polar phase isn't kept in r²SCAN"}, "tetragonal (P4₂/nmc)": {"r²SCAN+rVV10": -58.6, "PBEsol": -48.9, "LDA": -56.2, "HSE06": -59.3, "methods_agree_on_the_sign": "yes among these, but the polar phase isn't kept in r²SCAN"}, "non-polar orthorhombic (Pbcn)": {"r²SCAN+rVV10": 34.2, "PBEsol": 31.2, "HSE06": -5.4, "methods_agree_on_the_sign": "no among these, but the polar phase isn't kept in r²SCAN, and there is no value in LDA"}}, "lowest_of_these": {"r²SCAN+rVV10": "tetragonal", "PBEsol": "monoclinic or tetragonal (within 2 meV)", "LDA": "tetragonal", "HSE06": "monoclinic or tetragonal (within 2 meV)"}, "r²SCAN+rVV10_over_the_polar_phase_in_two_other_quasi_random_arrangements_searched_once_meV_per_formula_unit": ["no polar phase was found", {"monoclinic": -32.7, "antipolar": 19.5, "tetragonal": -31.7, "Pbcn": 34.5}], "changes": {"from": "HfO2, stress-free", "the monoclinic (P2₁/c) phase's energy over the polar phase's, in meV per formula unit": {"r²SCAN+rVV10": 8.7, "PBEsol": 11.2, "LDA": 11.6, "HSE06": 8.0, "methods_agree_on_the_sign": "yes among these, but the polar phase isn't kept in r²SCAN"}, "the antipolar orthorhombic (Pbca) phase's energy over the polar phase's, in meV per formula unit": {"r²SCAN+rVV10": 32.8, "PBEsol": 30.5, "LDA": 28.0, "HSE06": 37.4, "methods_agree_on_the_sign": "yes among these, but the polar phase isn't kept in r²SCAN"}, "the tetragonal (P4₂/nmc) phase's energy over the polar phase's, in meV per formula unit": {"r²SCAN+rVV10": -139.9, "PBEsol": -124.2, "LDA": -124.5, "HSE06": -136.5, "methods_agree_on_the_sign": "yes among these, but the polar phase isn't kept in r²SCAN"}, "the non-polar orthorhombic (Pbcn) phase's energy over the polar phase's, in meV per formula unit": {"r²SCAN+rVV10": -31.7, "PBEsol": -31.4, "HSE06": -1.3, "methods_agree_on_the_sign": "too close to tell among these, but the polar phase isn't kept in r²SCAN, and there is no value in LDA"}, "the polar phase's gap, in eV": {"r²SCAN+rVV10": -2.45, "PBEsol": -2.16, "LDA": -2.08, "HSE06": -1.99, "methods_agree_on_the_sign": "yes among these, but the polar phase isn't kept in r²SCAN"}, "the polar phase's last filled and first empty levels, in eV": {"HSE06": [0.0, -2.0]}}, "phases": {"polar orthorhombic (Pca2₁)": {"search": "PET-MAD relaxed 91 starts, of which 45 kept this phase, and r²SCAN+rVV10 refined 2.", "r²SCAN+rVV10": {"a_b_c_A": [5.28, 5.041, 5.053], "volume_per_cation_site_A3": 33.63, "by_element": {"Si": {"coordination": 4.3, "bond_A": 1.711, "bader_charge_e": 3.28}, "Hf": {"coordination": 6.5, "bond_A": 2.122, "bader_charge_e": 2.73}, "Ce": {"coordination": 6.6, "bond_A": 2.257, "bader_charge_e": 2.42}, "O": {"coordination": 3.0, "bond_A": 2.076, "bader_charge_e": -1.37}}, "mean_anion_shifts_from_fluorite_A": {"tetragonal_along_a": 0.369, "polar_along_c": 0.233, "antipolar_along_c": 0.262}, "rms_shift_from_the_pure_phase_A": 0.23}, "PBEsol": {"a_b_c_A": [5.273, 5.04, 5.051]}, "LDA": {"a_b_c_A": [5.219, 4.998, 5.006]}, "gap_eV": {"r²SCAN+rVV10": 2.53, "PBEsol": 2.22, "LDA": 2.29, "HSE06": 4.15}}, "monoclinic (P2₁/c)": {"search": "PET-MAD relaxed 75 starts, of which 75 kept this phase, and r²SCAN+rVV10 refined 6.", "r²SCAN+rVV10": {"a_b_c_A": [5.358, 5.115, 5.118], "angles_deg": [90.0, 90.0, 98.3], "volume_per_cation_site_A3": 34.7, "by_element": {"Si": {"coordination": 4.4, "bond_A": 1.717, "bader_charge_e": 3.29}, "Hf": {"coordination": 6.4, "bond_A": 2.116, "bader_charge_e": 2.72}, "Ce": {"coordination": 6.4, "bond_A": 2.245, "bader_charge_e": 2.42}, "O": {"coordination": 3.0, "bond_A": 2.074, "bader_charge_e": -1.37}}}, "r²SCAN": {"a_b_c_A": [5.376, 5.131, 5.135], "angles_deg": [90.0, 90.0, 98.4]}, "PBEsol": {"a_b_c_A": [5.349, 5.115, 5.133], "angles_deg": [90.0, 90.0, 98.7]}, "LDA": {"a_b_c_A": [5.296, 5.068, 5.089], "angles_deg": [90.0, 90.0, 98.6]}, "gap_eV": {"r²SCAN+rVV10": 2.39, "r²SCAN": 2.34, "PBEsol": 2.12, "LDA": 2.18, "HSE06": 4.01}, "last_filled_and_first_empty_levels'_shifts_from_the_polar_phase_eV": {"HSE06": [-0.02, -0.15]}}, "antipolar orthorhombic (Pbca)": {"search": "PET-MAD relaxed 51 starts, of which 51 kept this phase, and r²SCAN+rVV10 refined 5.", "r²SCAN+rVV10": {"a_b_c_A": [5.22, 5.011, 5.074], "volume_per_cation_site_A3": 33.19, "by_element": {"Si": {"coordination": 4.3, "bond_A": 1.723, "bader_charge_e": 3.27}, "Hf": {"coordination": 6.7, "bond_A": 2.131, "bader_charge_e": 2.73}, "Ce": {"coordination": 6.7, "bond_A": 2.26, "bader_charge_e": 2.41}, "O": {"coordination": 3.1, "bond_A": 2.085, "bader_charge_e": -1.37}}}, "r²SCAN": {"a_b_c_A": [5.233, 5.027, 5.091]}, "PBEsol": {"a_b_c_A": [5.217, 5.01, 5.071]}, "LDA": {"a_b_c_A": [5.171, 4.967, 5.024]}, "gap_eV": {"r²SCAN+rVV10": 2.18, "r²SCAN": 2.15, "PBEsol": 1.93, "LDA": 1.97, "HSE06": 3.8}, "last_filled_and_first_empty_levels'_shifts_from_the_polar_phase_eV": {"HSE06": [0.27, -0.08]}}, "tetragonal (P4₂/nmc)": {"search": "PET-MAD relaxed 75 starts, of which 75 kept this phase, and r²SCAN+rVV10 refined 6.", "r²SCAN+rVV10": {"a_b_c_A": [5.256, 5.06, 5.048], "volume_per_cation_site_A3": 33.56, "by_element": {"Si": {"coordination": 4.0, "bond_A": 1.657, "bader_charge_e": 3.31}, "Hf": {"coordination": 6.2, "bond_A": 2.117, "bader_charge_e": 2.74}, "Ce": {"coordination": 7.2, "bond_A": 2.291, "bader_charge_e": 2.43}, "O": {"coordination": 2.9, "bond_A": 2.068, "bader_charge_e": -1.38}}, "rms_shift_from_the_pure_phase_A": 0.29, "share_of_Hf_and_Zr_with_eight_bonds_of_those_that_vacancies_allow": 0.46}, "r²SCAN": {"a_b_c_A": [5.285, 5.07, 5.06]}, "PBEsol": {"a_b_c_A": [5.246, 5.059, 5.047]}, "LDA": {"a_b_c_A": [5.171, 5.03, 5.002]}, "gap_eV": {"r²SCAN+rVV10": 2.49, "r²SCAN": 2.42, "PBEsol": 2.17, "LDA": 2.15, "HSE06": 4.04}, "last_filled_and_first_empty_levels'_shifts_from_the_polar_phase_eV": {"HSE06": [-0.15, -0.26]}}, "non-polar orthorhombic (Pbcn)": {"search": "PET-MAD relaxed 51 starts, of which 51 kept this phase, and r²SCAN+rVV10 refined 3.", "r²SCAN+rVV10": {"a_b_c_A": [5.587, 4.951, 5.13], "volume_per_cation_site_A3": 35.47, "by_element": {"Si": {"coordination": 5.2, "bond_A": 1.795, "bader_charge_e": 3.3}, "Hf": {"coordination": 5.7, "bond_A": 2.078, "bader_charge_e": 2.73}, "Ce": {"coordination": 6.2, "bond_A": 2.242, "bader_charge_e": 2.44}, "O": {"coordination": 2.7, "bond_A": 2.05, "bader_charge_e": -1.38}}}, "r²SCAN": {"a_b_c_A": [5.672, 4.928, 5.169]}, "PBEsol": {"a_b_c_A": [5.61, 4.942, 5.136]}, "gap_eV": {"r²SCAN+rVV10": 2.26, "r²SCAN": 2.29, "PBEsol": 2.03, "HSE06": 3.86}, "last_filled_and_first_empty_levels'_shifts_from_the_polar_phase_eV": {"HSE06": [-0.07, -0.36]}}}, "r²SCAN+rVV10_structure_of_the_polar_phase": {"cell_A": [[10.559, 0.0, 0.0], [0.0, 10.083, 0.0], [0.0, 0.0, 10.107]], "fractional_positions": {"Si": "0.0256 0.9757 0.0410; 0.5470 0.4594 0.4774", "Hf": "0.0211 0.0144 0.4923; 0.9828 0.2294 0.2304; 0.9813 0.2462 0.7521; 0.0174 0.5137 0.9957; 0.0009 0.4968 0.5142; 0.9754 0.7326 0.2566; 0.9894 0.7564 0.7571; 0.2385 0.0126 0.2489; 0.2245 0.0213 0.7583; 0.2606 0.2449 0.9920; 0.2699 0.2460 0.5056; 0.2345 0.5168 0.7459; 0.2633 0.7450 0.0063; 0.2529 0.7496 0.5099; 0.5112 0.0074 0.9963; 0.5150 0.0161 0.4966; 0.4879 0.2371 0.2396; 0.4883 0.2563 0.7479; 0.5122 0.5117 0.9981; 0.4776 0.7403 0.2630; 0.7294 0.0011 0.2426; 0.7313 0.0188 0.7480; 0.7580 0.2465 0.9881; 0.7766 0.2340 0.4891; 0.7330 0.5017 0.2453; 0.7432 0.5192 0.7448; 0.7630 0.7474 0.0055; 0.7731 0.7569 0.5125", "Ce": "0.2306 0.5005 0.2591; 0.4845 0.7442 0.7397", "O": "0.1304 0.1218 0.1091; 0.1169 0.1513 0.3636; 0.1382 0.1470 0.6162; 0.1204 0.1696 0.8632; 0.0639 0.3935 0.1594; 0.1746 0.4090 0.4550; 0.0665 0.4167 0.6906; 0.1846 0.4210 0.9333; 0.1221 0.6519 0.1280; 0.0858 0.6327 0.3868; 0.1263 0.6549 0.6330; 0.1180 0.6562 0.8791; 0.0618 0.9050 0.1863; 0.1821 0.9161 0.4232; 0.0661 0.9201 0.6773; 0.1608 0.9263 0.9466; 0.3864 0.1028 0.1225; 0.3677 0.1168 0.3728; 0.3939 0.1208 0.6230; 0.3634 0.1119 0.8726; 0.3190 0.3262 0.1747; 0.4337 0.3644 0.4160; 0.3184 0.3453 0.6819; 0.4284 0.3461 0.9244; 0.3884 0.6139 0.1216; 0.3309 0.6448 0.3636; 0.3657 0.6120 0.6196; 0.3632 0.6063 0.8783; 0.3153 0.8447 0.1801; 0.4323 0.8496 0.4348; 0.3099 0.8612 0.6762; 0.4136 0.8508 0.9300; 0.6370 0.1386 0.1179; 0.6174 0.1408 0.3683; 0.6419 0.1598 0.6216; 0.6046 0.1396 0.8708; 0.5721 0.4002 0.1604; 0.6775 0.3910 0.4146; 0.5633 0.4224 0.6373; 0.6672 0.3945 0.8918; 0.6358 0.6440 0.1361; 0.5696 0.5953 0.3859; 0.6532 0.6521 0.6281; 0.6214 0.6374 0.8842; 0.5645 0.9044 0.1740; 0.6780 0.9024 0.4181; 0.5732 0.9241 0.6665; 0.6760 0.9050 0.9208; 0.9016 0.0837 0.0977; 0.8680 0.0999 0.3591; 0.8891 0.1138 0.6137; 0.8480 0.1334 0.8553; 0.8142 0.3294 0.1683; 0.9292 0.3434 0.4052; 0.8293 0.3652 0.6455; 0.9192 0.3592 0.9165; 0.8805 0.5952 0.1288; 0.8368 0.6142 0.3794; 0.8923 0.6223 0.6317; 0.8664 0.6244 0.8774; 0.8137 0.8341 0.1843; 0.9352 0.8453 0.4328; 0.8239 0.8548 0.6861; 0.9359 0.8640 0.9527"}}, "notes_on_the_results": {"doubts": ["In r²SCAN, the polar phase relaxed to a structure nearer to the tetragonal phase. It ended 0.42 Å rms from the pure tetragonal phase, with 3 atoms over 0.7 Å from its sites, and 34% of the way to the polar phase.", "The cell that is listed as tetragonal is so only on average. It has distorted with the cell's own period, and only 46% of the Hf and Zr that could have eight bonds keep them. An undistorted tetragonal phase would lie higher.", "In LDA, the Pbcn phase relaxed to a structure nearer to the tetragonal phase. It ended 0.29 Å rms from the pure tetragonal phase, with 0 atoms over 0.7 Å from its sites, and 7% of the way to the polar phase."]}, "run_times": ["one phase's search with PET-MAD, and its r²SCAN+rVV10 relaxations in our DFT code, 20 runs (96 atoms): 221 to 936 s each on 8 vCPUs (AMD EPYC, AMD EPYC 9755).", "tighter r²SCAN+rVV10 relaxations of the phases in our DFT code, 13 runs (96 atoms): 84 to 137 s each on 8 vCPUs (AMD EPYC 9755).", "r²SCAN+rVV10 single points in our DFT code, with a search for lower electronic states and Bader charges (96 atoms): 1,844 s on 8 vCPUs (AMD EPYC 9755).", "the phases, bands and saddle relaxed again in r²SCAN, in our DFT code, with steps from PET-MAD (96 atoms): 637 s on 8 vCPUs (AMD EPYC 9755).", "tighter r²SCAN relaxations of the phases in our DFT code (96 atoms): 317 s on 8 vCPUs (AMD EPYC 9755).", "r²SCAN single points in our DFT code, with a search for lower electronic states (96 atoms): 665 s on 8 vCPUs (AMD EPYC 9755).", "the phases, bands and saddle relaxed again in PBEsol, in our DFT code, with steps from PET-MAD (96 atoms): 326 s on 8 vCPUs (AMD EPYC 9755).", "tighter PBEsol relaxations of the phases in our DFT code (96 atoms): 430 s on 8 vCPUs (AMD EPYC 9755).", "PBEsol single points in our DFT code, with a search for lower electronic states (96 atoms): 397 s on 8 vCPUs (AMD EPYC 9755).", "the phases, bands and saddle relaxed again in LDA, in our DFT code, with steps from PET-MAD (96 atoms): 601 s on 8 vCPUs (AMD EPYC 9755).", "tighter LDA relaxations of the phases in our DFT code (96 atoms): 280 s on 8 vCPUs (AMD EPYC 9755).", "LDA single points in our DFT code, with a search for lower electronic states (96 atoms): 276 s on 8 vCPUs (AMD EPYC 9755).", "HSE06 single points in our DFT code, with a search for lower electronic states (96 atoms): 78 s on one H100.", "r²SCAN+rVV10 single points in our DFT code, with a search for lower electronic states (96 atoms): 504 s on 8 vCPUs (AMD EPYC 9755)."]}